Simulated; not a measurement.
{"material": "amorphous Mg₂Ta₂O₇ on SiGe", "family": "amorphous insulators on silicon, germanium and other cubic channels", "design": {"channel": "SiGe", "host": "Mg", "guest": "Ta", "share": 0.5, "nitrogen": 0}, "what": "one periodic stack of amorphous Mg₂Ta₂O₇ and SiGe(001), with two interfaces", "formula": "Mg22Ta22Ge44O93Si44", "method": "A stack is periodic, with two abrupt interfaces on SiGe(001), and has no native oxide, interlayer, hydrogen or fixed charge. The insulator has just enough extra anions to take the electrons of the faces' cut bonds. The channel is an unstrained, ordered cell of eight atoms, and not a random alloy. The insulator was melted and quenched between the faces by the learned potential PET-MAD, with every mass set to 25 u, under restraints that keep the channel whole, its back bonds free of anions, the anions apart and the film unpolarised. Then r²SCAN relaxed it for up to about eight steps at one k-point, with the channel's inner planes held, and lined up the two sides by the potentials at their atoms. The insulator's edges are medians over 6 cells of the glass alone, which PET-MAD quenched and r²SCAN relaxed. They are from PBE0 with 1/ε∞ of exact exchange, in one snapshot of PET-MAD's zero-point and 300 K vibrations. The channel's edges are HSE06's at r²SCAN's lattice, with the valence edge raised as spin–orbit coupling raises r²SCAN's. The code is our DFT code, but for the channel's lattice and spin–orbit shift and the glass's ε∞, which are VASP's.", "check_against_measurements": {"summary": "This method failed its check, against internal photoemission from one group on 12 channels and photoemission from seven groups on silicon. Between channels, a change in the insulator's conduction edge over the channel's valence edge was 0.68 eV off (root mean square), where 0.5 was allowed and predicting no change gives 0.70. A change of insulator was 0.69 eV off for electrons, against 0.64, and 0.87 for holes, against 0.92. Without silica, both were about twice as far off as predicting no change. Against internal photoemission, the conduction edges of insulators other than silica lay 0.5 eV too low on silicon, on average, and 0.5 eV too high on germanium. Barriers for holes were 0.7 eV too high on average, and Al₂O₃'s and HfO₂'s on silicon 0.9 to 2.3 eV too high. Nine of the alloy channels weren't compared, SiGe among them. The channel's gap, which the barrier for electrons subtracts, is unchecked, as are the density, the permittivity and the bonds.", "properties": {}}, "caveats": ["The potential feels no long-range field, and it sets where the ions near the interface end up, and so the interface's dipole. Melting eight pairs again in r²SCAN moved their mean barriers by up to 0.7 eV, and the standard errors leave that out.", "A stack has a gap if r²SCAN gives it over 0.3 eV at its one k-point. The others are averaged in, and the mean is unsound if they are the majority.", "By our own rule, a cell is partly crystallised if its cations' strongest Bragg peak is over half a perfect crystal's. Glassy ones have 0.15 to 0.4 of it, and some lie between.", "The hybrid's gaps of these glasses can miss those of real films by about 2 eV either way. Silica's is 9.9 eV against a measured 8.9 (Afanas'ev and Stesmans, 2000)."], "this_stack": {"electron_barrier_ev": 1.663, "hole_barrier_ev": 3.75, "r2scan_gap_at_one_k_point_ev": 0.819}, "mean_of_all_stacks": {"electron_barrier_ev": 1.897, "hole_barrier_ev": 3.516, "percent_with_a_gap": 100.0}, "partly_crystallised": false, "strongest_bragg_peak_of_the_cations": 0.274, "mean_atom_of_the_channel_faces": {"bonds_to_insulator_anions": 2.125, "bonds_to_insulator_cations": 0.188, "bonds_along_the_face": 0.0, "share_with_under_four_bonds": 0.0}, "largest_force_left_ev_angstrom": 0.205, "quench_ps": 14.7, "structure_from_learned_potential": {"lattice_angstrom": [[11.106, 0.0, 0.0], [0.0, 11.106, 0.0], [0.0, 0.0, 29.523]], "sites_fractional": [["Si", 0.9668, 0.9736, 0.4701], ["Ge", 0.2967, 0.2711, 0.4755], ["Si", 0.9795, 0.4644, 0.4786], ["Ge", 0.2746, 0.7621, 0.4674], ["Si", 0.4847, 0.973, 0.4701], ["Ge", 0.7613, 0.2646, 0.46], ["Si", 0.51, 0.4802, 0.5019], ["Ge", 0.7703, 0.7525, 0.4624], ["Si", 0.1261, 0.3693, 0.4303], ["Ge", 0.3921, 0.1241, 0.424], ["Si", 0.1207, 0.8754, 0.4258], ["Ge", 0.4014, 0.6129, 0.4284], ["Si", 0.6087, 0.3918, 0.4271], ["Ge", 0.8823, 0.1181, 0.4197], ["Si", 0.6201, 0.8684, 0.4217], ["Ge", 0.8933, 0.6082, 0.4233], ["Si", 0.0097, 0.2502, 0.3775], ["Ge", 0.2458, 0.0048, 0.3786], ["Si", 0.0063, 0.7477, 0.3771], ["Ge", 0.2496, 0.5029, 0.3809], ["Si", 0.5081, 0.255, 0.377], ["Ge", 0.7427, 0.999, 0.3756], ["Si", 0.5003, 0.7447, 0.3757], ["Ge", 0.7449, 0.501, 0.3775], ["Si", 0.1223, 0.125, 0.3292], ["Ge", 0.3778, 0.375, 0.3292], ["Si", 0.1223, 0.625, 0.3292], ["Ge", 0.3778, 0.875, 0.3292], ["Si", 0.6223, 0.125, 0.3292], ["Ge", 0.8778, 0.375, 0.3292], ["Si", 0.6223, 0.625, 0.3292], ["Ge", 0.8778, 0.875, 0.3292], ["Si", 0.0027, 0.0, 0.2821], ["Ge", 0.2472, 0.25, 0.2821], ["Si", 0.0027, 0.5, 0.2821], ["Ge", 0.2472, 0.75, 0.2821], ["Si", 0.5027, 0.0, 0.2821], ["Ge", 0.7472, 0.25, 0.2821], ["Si", 0.5027, 0.5, 0.2821], ["Ge", 0.7472, 0.75, 0.2821], ["Si", 0.1223, 0.375, 0.2351], ["Ge", 0.3778, 0.125, 0.2351], ["Si", 0.1223, 0.875, 0.2351], ["Ge", 0.3778, 0.625, 0.2351], ["Si", 0.6223, 0.375, 0.2351], ["Ge", 0.8778, 0.125, 0.2351], ["Si", 0.6223, 0.875, 0.2351], ["Ge", 0.8778, 0.625, 0.2351], ["Si", 0.0027, 0.25, 0.1881], ["Ge", 0.2472, 0.0, 0.1881], ["Si", 0.0027, 0.75, 0.1881], ["Ge", 0.2472, 0.5, 0.1881], ["Si", 0.5027, 0.25, 0.1881], ["Ge", 0.7472, 0.0, 0.1881], ["Si", 0.5027, 0.75, 0.1881], ["Ge", 0.7472, 0.5, 0.1881], ["Si", 0.1223, 0.125, 0.1411], ["Ge", 0.3778, 0.375, 0.1411], ["Si", 0.1223, 0.625, 0.1411], ["Ge", 0.3778, 0.875, 0.1411], ["Si", 0.6223, 0.125, 0.1411], ["Ge", 0.8778, 0.375, 0.1411], ["Si", 0.6223, 0.625, 0.1411], ["Ge", 0.8778, 0.875, 0.1411], ["Si", 0.0048, 0.9985, 0.0927], ["Ge", 0.2492, 0.2485, 0.0942], ["Si", 0.9967, 0.5066, 0.0955], ["Ge", 0.2515, 0.7471, 0.0919], ["Si", 0.5049, 0.9998, 0.0932], ["Ge", 0.7474, 0.2522, 0.0943], ["Si", 0.4994, 0.5053, 0.0939], ["Ge", 0.7491, 0.7523, 0.0911], ["Si", 0.1226, 0.3838, 0.0539], ["Ge", 0.3827, 0.1274, 0.0462], ["Si", 0.1231, 0.871, 0.0445], ["Ge", 0.3936, 0.635, 0.0423], ["Si", 0.6209, 0.3819, 0.0491], ["Ge", 0.8864, 0.1347, 0.0489], ["Si", 0.6249, 0.8803, 0.0436], ["Ge", 0.8858, 0.6314, 0.0431], ["Si", 0.0111, 0.2644, 0.0054], ["Ge", 0.2766, 0.9753, 0.0011], ["Si", 0.032, 0.729, 0.9938], ["Ge", 0.2387, 0.5128, 0.0058], ["Si", 0.5219, 0.2441, 0.0023], ["Ge", 0.7409, 0.0344, 0.0014], ["Si", 0.5174, 0.7592, 0.9898], ["Ge", 0.7299, 0.5213, 0.0004], ["O", 0.1928, 0.5439, 0.6968], ["O", 0.9147, 0.6091, 0.6715], ["O", 0.2414, 0.4699, 0.861], ["O", 0.2523, 0.0175, 0.942], ["Ta", 0.5344, 0.9424, 0.6614], ["Mg", 0.2228, 0.3384, 0.8168], ["Mg", 0.7006, 0.8647, 0.9178], ["Mg", 0.6281, 0.106, 0.5635], ["O", 0.7834, 0.5774, 0.7604], ["O", 0.2804, 0.1972, 0.5306], ["O", 0.5161, 0.0254, 0.6081], ["Ta", 0.9469, 0.7203, 0.8819], ["Ta", 0.4827, 0.6736, 0.5996], ["O", 0.5434, 0.8031, 0.567], ["O", 0.2505, 0.2416, 0.8875], ["O", 0.8048, 0.7379, 0.6007], ["Ta", 0.1739, 0.8425, 0.7353], ["Mg", 0.6599, 0.2546, 0.7158], ["O", 0.4829, 0.2583, 0.688], ["O", 0.984, 0.7747, 0.9456], ["O", 0.9592, 0.8603, 0.852], ["O", 0.0319, 0.3742, 0.6554], ["O", 0.6886, 0.9739, 0.6783], ["O", 0.3964, 0.3381, 0.6057], ["O", 0.9243, 0.6301, 0.8244], ["Ta", 0.5235, 0.246, 0.8007], ["O", 0.2497, 0.4415, 0.9539], ["O", 0.7787, 0.712, 0.9014], ["O", 0.1609, 0.9402, 0.7922], ["O", 0.1261, 0.6922, 0.8726], ["Mg", 0.8437, 0.0879, 0.8909], ["O", 0.3862, 0.3941, 0.5008], ["O", 0.1006, 0.0278, 0.87], ["O", 0.1037, 0.144, 0.595], ["O", 0.6246, 0.1487, 0.8427], ["O", 0.1029, 0.209, 0.8032], ["O", 0.2179, 0.703, 0.5184], ["O", 0.8768, 0.2235, 0.5864], ["O", 0.95, 0.0517, 0.6494], ["Ta", 0.2435, 0.2539, 0.5887], ["O", 0.2175, 0.0186, 0.711], ["O", 0.5432, 0.914, 0.7958], ["Mg", 0.3612, 0.3976, 0.9048], ["O", 0.0736, 0.6631, 0.6069], ["O", 0.1089, 0.1812, 0.9786], ["O", 0.0512, 0.7474, 0.7545], ["O", 0.7431, 0.4735, 0.941], ["Ta", 0.3683, 0.5911, 0.7321], ["O", 0.5338, 0.0236, 0.5177], ["O", 0.7133, 0.2083, 0.5148], ["O", 0.8665, 0.0898, 0.8222], ["O", 0.1786, 0.4041, 0.5784], ["O", 0.6771, 0.3968, 0.6777], ["Ta", 0.3237, 0.153, 0.708], ["O", 0.2901, 0.7302, 0.7889], ["O", 0.3547, 0.8567, 0.8614], ["O", 0.5244, 0.0483, 0.9145], ["Mg", 0.9225, 0.2359, 0.6515], ["O", 0.1337, 0.627, 0.9815], ["O", 0.5914, 0.3778, 0.7739], ["O", 0.8777, 0.8376, 0.6895], ["O", 0.7451, 0.2402, 0.9089], ["O", 0.8648, 0.8756, 0.4862], ["Ta", 0.6252, 0.5959, 0.9035], ["O", 0.4424, 0.5073, 0.6837], ["O", 0.4782, 0.2977, 0.8622], ["O", 0.5462, 0.7891, 0.9348], ["Ta", 0.5241, 0.3843, 0.6463], ["Mg", 0.7249, 0.8442, 0.555], ["Mg", 0.4117, 0.9159, 0.9199], ["O", 0.5065, 0.7743, 0.6546], ["Mg", 0.2714, 0.5463, 0.5465], ["O", 0.5538, 0.6953, 0.8496], ["O", 0.5036, 0.6558, 0.7643], ["O", 0.8834, 0.3733, 0.8402], ["Mg", 0.1529, 0.7958, 0.5681], ["O", 0.7192, 0.9431, 0.8612], ["O", 0.3731, 0.8862, 0.4897], ["Ta", 0.4489, 0.7849, 0.8154], ["Ta", 0.1433, 0.1457, 0.9145], ["O", 0.6353, 0.2817, 0.599], ["O", 0.8414, 0.4658, 0.5844], ["O", 0.7206, 0.702, 0.5151], ["O", 0.6384, 0.4471, 0.5284], ["O", 0.4536, 0.5826, 0.5365], ["O", 0.1089, 0.833, 0.6725], ["O", 0.0342, 0.5209, 0.523], ["O", 0.8675, 0.3676, 0.493], ["Ta", 0.8552, 0.0111, 0.7025], ["Mg", 0.7324, 0.5945, 0.5666], ["O", 0.7931, 0.993, 0.9473], ["O", 0.0851, 0.4737, 0.7827], ["Ta", 0.8789, 0.3739, 0.9101], ["Mg", 0.2059, 0.6824, 0.6527], ["Mg", 0.873, 0.7521, 0.7535], ["O", 0.9847, 0.0306, 0.7441], ["O", 0.9826, 0.2219, 0.9027], ["Mg", 0.4127, 0.9345, 0.5591], ["O", 0.7823, 0.0063, 0.5713], ["Mg", 0.169, 0.9921, 0.6388], ["Mg", 0.021, 0.4908, 0.5901], ["O", 0.4442, 0.0201, 0.705], ["O", 0.7848, 0.9174, 0.7618], ["Ta", 0.0962, 0.4132, 0.7122], ["O", 0.2863, 0.1617, 0.6456], ["O", 0.6265, 0.6377, 0.9819], ["O", 0.9718, 0.5141, 0.9067], ["O", 0.478, 0.2893, 0.9517], ["Ta", 0.6968, 0.0071, 0.8054], ["O", 0.0035, 0.0468, 0.5161], ["O", 0.3903, 0.8647, 0.9849], ["O", 0.006, 0.891, 0.5902], ["O", 0.3194, 0.6382, 0.6053], ["Ta", 0.7588, 0.3325, 0.5599], ["Mg", 0.1717, 0.8588, 0.8527], ["Ta", 0.9477, 0.0492, 0.578], ["O", 0.8101, 0.1768, 0.6993], ["Mg", 0.1955, 0.593, 0.8182], ["Ta", 0.0336, 0.064, 0.8062], ["O", 0.6324, 0.1546, 0.985], ["Mg", 0.1521, 0.5432, 0.9119], ["O", 0.2002, 0.2836, 0.7195], ["O", 0.682, 0.5034, 0.8563], ["O", 0.3183, 0.4799, 0.7732], ["Ta", 0.9136, 0.4817, 0.7946], ["Ta", 0.5777, 0.1996, 0.9059], ["O", 0.3018, 0.745, 0.7068], ["O", 0.2699, 0.9049, 0.5948], ["Mg", 0.6267, 0.5498, 0.7956], ["O", 0.3744, 0.2056, 0.7735], ["O", 0.5904, 0.5476, 0.6119], ["O", 0.482, 0.5275, 0.9154], ["O", 0.9242, 0.3466, 0.9736], ["O", 0.9223, 0.4019, 0.7336], ["Mg", 0.802, 0.501, 0.6986], ["O", 0.6231, 0.1372, 0.7635], ["Ta", 0.9399, 0.7472, 0.6386]]}, "structure_after_r2scan": {"lattice_angstrom": [[11.106, 0.0, 0.0], [0.0, 11.106, 0.0], [0.0, 0.0, 29.523]], "sites_fractional": [["Si", 0.9559, 0.9865, 0.4697], ["Ge", 0.2809, 0.2752, 0.473], ["Si", 0.9696, 0.4731, 0.4776], ["Ge", 0.2526, 0.7799, 0.4686], ["Si", 0.4801, 0.9748, 0.4674], ["Ge", 0.7448, 0.2827, 0.4564], ["Si", 0.4609, 0.5073, 0.5038], ["Ge", 0.7591, 0.7654, 0.4602], ["Si", 0.1162, 0.3732, 0.4296], ["Ge", 0.3889, 0.1325, 0.4239], ["Si", 0.1107, 0.8884, 0.4241], ["Ge", 0.388, 0.6244, 0.4352], ["Si", 0.6, 0.4039, 0.4201], ["Ge", 0.8708, 0.1305, 0.4209], ["Si", 0.6144, 0.8734, 0.4179], ["Ge", 0.8852, 0.6177, 0.4241], ["Si", 0.0058, 0.2504, 0.3767], ["Ge", 0.2474, 0.0071, 0.3778], ["Si", 0.004, 0.7503, 0.3768], ["Ge", 0.2496, 0.5028, 0.3821], ["Si", 0.5099, 0.2557, 0.3747], ["Ge", 0.7432, 0.002, 0.3745], ["Si", 0.4962, 0.7407, 0.3766], ["Ge", 0.7482, 0.5013, 0.375], ["Si", 0.1223, 0.125, 0.3292], ["Ge", 0.3778, 0.375, 0.3292], ["Si", 0.1223, 0.625, 0.3292], ["Ge", 0.3778, 0.875, 0.3292], ["Si", 0.6223, 0.125, 0.3292], ["Ge", 0.8778, 0.375, 0.3292], ["Si", 0.6223, 0.625, 0.3292], ["Ge", 0.8778, 0.875, 0.3292], ["Si", 0.0027, 0.0, 0.2821], ["Ge", 0.2472, 0.25, 0.2821], ["Si", 0.0027, 0.5, 0.2821], ["Ge", 0.2472, 0.75, 0.2821], ["Si", 0.5027, 0.0, 0.2821], ["Ge", 0.7472, 0.25, 0.2821], ["Si", 0.5027, 0.5, 0.2821], ["Ge", 0.7472, 0.75, 0.2821], ["Si", 0.1223, 0.375, 0.2351], ["Ge", 0.3778, 0.125, 0.2351], ["Si", 0.1223, 0.875, 0.2351], ["Ge", 0.3778, 0.625, 0.2351], ["Si", 0.6223, 0.375, 0.2351], ["Ge", 0.8778, 0.125, 0.2351], ["Si", 0.6223, 0.875, 0.2351], ["Ge", 0.8778, 0.625, 0.2351], ["Si", 0.0027, 0.25, 0.1881], ["Ge", 0.2472, 0.0, 0.1881], ["Si", 0.0027, 0.75, 0.1881], ["Ge", 0.2472, 0.5, 0.1881], ["Si", 0.5027, 0.25, 0.1881], ["Ge", 0.7472, 0.0, 0.1881], ["Si", 0.5027, 0.75, 0.1881], ["Ge", 0.7472, 0.5, 0.1881], ["Si", 0.1223, 0.125, 0.1411], ["Ge", 0.3778, 0.375, 0.1411], ["Si", 0.1223, 0.625, 0.1411], ["Ge", 0.3778, 0.875, 0.1411], ["Si", 0.6223, 0.125, 0.1411], ["Ge", 0.8778, 0.375, 0.1411], ["Si", 0.6223, 0.625, 0.1411], ["Ge", 0.8778, 0.875, 0.1411], ["Si", 0.0036, 0.9975, 0.0935], ["Ge", 0.249, 0.2472, 0.0946], ["Si", 0.9956, 0.5049, 0.0957], ["Ge", 0.252, 0.7462, 0.0927], ["Si", 0.5047, 0.9977, 0.0926], ["Ge", 0.7472, 0.25, 0.0942], ["Si", 0.5006, 0.503, 0.0937], ["Ge", 0.7477, 0.7511, 0.0909], ["Si", 0.1191, 0.3794, 0.054], ["Ge", 0.3779, 0.1224, 0.0457], ["Si", 0.1201, 0.8676, 0.0461], ["Ge", 0.3897, 0.63, 0.0426], ["Si", 0.6183, 0.3759, 0.048], ["Ge", 0.8821, 0.1273, 0.0483], ["Si", 0.6212, 0.8738, 0.0414], ["Ge", 0.8785, 0.6235, 0.0428], ["Si", 0.004, 0.2604, 0.0066], ["Ge", 0.2723, 0.9674, 0.0017], ["Si", 0.0277, 0.7237, 0.9978], ["Ge", 0.2344, 0.5089, 0.007], ["Si", 0.5185, 0.2353, 0.0027], ["Ge", 0.7383, 0.0261, 0.9992], ["Si", 0.5096, 0.7495, 0.989], ["Ge", 0.7224, 0.514, 0.9986], ["O", 0.1455, 0.5544, 0.7], ["O", 0.8451, 0.6537, 0.6743], ["O", 0.2224, 0.4627, 0.8611], ["O", 0.2434, 0.0089, 0.9419], ["Ta", 0.503, 0.9657, 0.6579], ["Mg", 0.2052, 0.3365, 0.8143], ["Mg", 0.673, 0.8712, 0.9152], ["Mg", 0.604, 0.1309, 0.5599], ["O", 0.7494, 0.5983, 0.762], ["O", 0.2539, 0.2157, 0.5299], ["O", 0.4932, 0.0415, 0.6025], ["Ta", 0.9341, 0.7259, 0.8882], ["Ta", 0.4275, 0.6883, 0.603], ["O", 0.494, 0.8014, 0.5655], ["O", 0.2434, 0.2366, 0.8887], ["O", 0.749, 0.7666, 0.5948], ["Ta", 0.121, 0.87, 0.7291], ["Mg", 0.6239, 0.2737, 0.7181], ["O", 0.4455, 0.2846, 0.6902], ["O", 0.9743, 0.7741, 0.9511], ["O", 0.9446, 0.8684, 0.8608], ["O", 0.9677, 0.4083, 0.6612], ["O", 0.6557, 0.0008, 0.6757], ["O", 0.3719, 0.3509, 0.6048], ["O", 0.9175, 0.6333, 0.8312], ["Ta", 0.5011, 0.2425, 0.8025], ["O", 0.2505, 0.4434, 0.9541], ["O", 0.7647, 0.7144, 0.9054], ["O", 0.1319, 0.9367, 0.7918], ["O", 0.1127, 0.6947, 0.8776], ["Mg", 0.8459, 0.0858, 0.891], ["O", 0.3848, 0.3856, 0.494], ["O", 0.0896, 0.0338, 0.868], ["O", 0.0763, 0.1621, 0.5943], ["O", 0.5969, 0.1273, 0.8425], ["O", 0.0771, 0.2124, 0.802], ["O", 0.1824, 0.7393, 0.52], ["O", 0.8478, 0.2569, 0.5823], ["O", 0.9088, 0.0872, 0.6465], ["Ta", 0.2168, 0.2707, 0.5886], ["O", 0.189, 0.0428, 0.7113], ["O", 0.5118, 0.9057, 0.7894], ["Mg", 0.3517, 0.3887, 0.9039], ["O", 0.0197, 0.6709, 0.6075], ["O", 0.1026, 0.1804, 0.9786], ["O", 0.0007, 0.7688, 0.7453], ["O", 0.7348, 0.4686, 0.9378], ["Ta", 0.3223, 0.5998, 0.7349], ["O", 0.5435, 0.0082, 0.5158], ["O", 0.6797, 0.2382, 0.5112], ["O", 0.8455, 0.0795, 0.8225], ["O", 0.145, 0.419, 0.5866], ["O", 0.6435, 0.4137, 0.6776], ["Ta", 0.2928, 0.1782, 0.709], ["O", 0.2707, 0.7026, 0.7956], ["O", 0.3354, 0.8575, 0.8602], ["O", 0.5287, 0.0234, 0.9166], ["Mg", 0.8707, 0.2642, 0.6498], ["O", 0.1306, 0.625, 0.9829], ["O", 0.5691, 0.3787, 0.7776], ["O", 0.8496, 0.8773, 0.6771], ["O", 0.7338, 0.2296, 0.9062], ["O", 0.8564, 0.8851, 0.4832], ["Ta", 0.6195, 0.5947, 0.9013], ["O", 0.3949, 0.5315, 0.6798], ["O", 0.4718, 0.2865, 0.8654], ["O", 0.5296, 0.7703, 0.9322], ["Ta", 0.4889, 0.4093, 0.6465], ["Mg", 0.6672, 0.8792, 0.5479], ["Mg", 0.3977, 0.9054, 0.9192], ["O", 0.4646, 0.7984, 0.6542], ["Mg", 0.1988, 0.5767, 0.549], ["O", 0.5296, 0.6847, 0.8471], ["O", 0.4715, 0.6539, 0.7602], ["O", 0.8661, 0.3708, 0.844], ["Mg", 0.1323, 0.8228, 0.5748], ["O", 0.6903, 0.9069, 0.8523], ["O", 0.3594, 0.9024, 0.4875], ["Ta", 0.4219, 0.7759, 0.8146], ["Ta", 0.1378, 0.14, 0.9155], ["O", 0.6069, 0.3078, 0.5965], ["O", 0.8016, 0.5013, 0.5781], ["O", 0.6829, 0.7328, 0.5104], ["O", 0.5979, 0.4832, 0.5249], ["O", 0.385, 0.5809, 0.5435], ["O", 0.0832, 0.8624, 0.6649], ["O", 0.0304, 0.5224, 0.5231], ["O", 0.849, 0.387, 0.491], ["Ta", 0.8232, 0.0357, 0.7017], ["Mg", 0.6787, 0.6227, 0.5615], ["O", 0.7829, 0.9891, 0.9431], ["O", 0.043, 0.485, 0.7841], ["Ta", 0.8744, 0.3684, 0.911], ["Mg", 0.1472, 0.6892, 0.6575], ["Mg", 0.8271, 0.7582, 0.7337], ["O", 0.9643, 0.0318, 0.7411], ["O", 0.9758, 0.2181, 0.9035], ["Mg", 0.3866, 0.95, 0.5554], ["O", 0.7552, 0.032, 0.568], ["Mg", 0.1517, 0.0248, 0.6384], ["Mg", 0.9783, 0.4943, 0.5924], ["O", 0.413, 0.0474, 0.7002], ["O", 0.7543, 0.9269, 0.754], ["Ta", 0.05, 0.4261, 0.7188], ["O", 0.2561, 0.1844, 0.6461], ["O", 0.6159, 0.627, 0.9793], ["O", 0.9677, 0.5059, 0.9106], ["O", 0.4696, 0.2736, 0.9519], ["Ta", 0.6619, 0.9936, 0.8027], ["O", 0.9849, 0.0607, 0.5165], ["O", 0.382, 0.8545, 0.9838], ["O", 0.9664, 0.9082, 0.589], ["O", 0.2576, 0.6797, 0.6069], ["Ta", 0.7245, 0.3614, 0.556], ["Mg", 0.152, 0.8611, 0.8538], ["Ta", 0.9188, 0.0716, 0.5772], ["O", 0.7782, 0.2003, 0.7021], ["Mg", 0.1551, 0.5875, 0.8232], ["Ta", 0.0106, 0.0661, 0.8051], ["O", 0.6293, 0.1482, 0.9837], ["Mg", 0.1451, 0.5417, 0.9148], ["O", 0.1571, 0.2962, 0.7188], ["O", 0.6936, 0.5237, 0.8488], ["O", 0.2826, 0.4712, 0.7693], ["Ta", 0.8625, 0.4974, 0.8018], ["Ta", 0.5712, 0.1819, 0.9078], ["O", 0.2474, 0.7575, 0.7136], ["O", 0.2461, 0.9449, 0.5922], ["Mg", 0.5942, 0.5587, 0.7944], ["O", 0.3446, 0.2189, 0.7763], ["O", 0.5451, 0.567, 0.612], ["O", 0.4848, 0.5091, 0.9094], ["O", 0.9105, 0.3375, 0.9757], ["O", 0.8764, 0.4154, 0.741], ["Mg", 0.7724, 0.5129, 0.7001], ["O", 0.593, 0.1406, 0.7626], ["Ta", 0.8861, 0.7698, 0.6293]]}, "definitions": "The barrier for holes is the channel's valence edge less the insulator's, and that for electrons is the insulator's conduction edge less the channel's. By our own rule, the glass's valence edge passes over one filled level for every 20 anions, which in oxides usually puts it 0.2 to 0.7 eV under the highest, and with nitrogen can put it further. Its conduction edge passes over up to as many empty levels that are spread over fewer than ten atoms.", "run_times": ["r²SCAN and HSE06 on the channel's crystal in our DFT code (8 atoms): 40 s on 16 vCPUs (AMD EPYC).", "melt, quench and vibrations of the glass with PET-MAD, 6 runs (110 atoms): 1,496 to 3,610 s each on 4 vCPUs (AMD EPYC).", "r²SCAN relaxation of the glass in our DFT code, 6 runs (110 atoms): 138 to 618 s each on 16 vCPUs (AMD EPYC, Intel Xeon).", "levels of the glass in our DFT code, once with HSE06 and twice with dielectric-dependent PBE0, 6 runs (110 atoms): 251 to 332 s each on 16 vCPUs (AMD EPYC).", "melt and quench of the insulator on the channel with PET-MAD, 10 runs (225 atoms): 567 to 3,404 s each on 16 vCPUs (AMD EPYC, Intel Xeon).", "r²SCAN relaxation of the stack in our DFT code, 10 runs (225 atoms): 135 to 508 s each on 16 vCPUs (AMD EPYC, Intel Xeon)."]}